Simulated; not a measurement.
{"formula": "CaGe2", "space_group": "R-3m", "property": "optical response and colour of a metal", "method": {"name": "r²SCAN", "program": "dft", "known_error": "In our tests on 21 metals, its reflectance near 633 nm missed the measured one by 4 percentage points in the median, but by 19 to 28 in copper, TiN and AuAl₂, and in an earlier test by 38 in VN."}, "notes": ["The spectrum is that of independent particles, without local fields or spin–orbit coupling. The free electrons' damping isn't calculated, but taken as 0.1 eV. The transitions between bands are smeared by 0.1 eV, and their lifetimes, which would smooth peaks and dips, are left out.", "A reflectance is a flat surface's at normal incidence, and the colour is that of its mirror reflection in daylight. They and ε are means over polarisations. The film is free-standing and has that mean ε, and the sunlight is AM1.5G. The sphere is far smaller than the wavelength, and a value for a range is a mean over photon energy.", "The lowest plasmon is taken as the first energy at which ε₁ rises through zero with an ε₂ under 2, or under 5 if that zero is sharp. The strongest peak of energy loss can lie far higher."], "structure": {"cell": {"a": 3.974, "c": 15.719}, "sites": [["Ca", "3a", 0, 0, 0], ["Ge", "6c", 0, 0, 0.2015]], "relaxed_in": "r²SCAN", "starting_structure": "a calculated one from the Materials Project"}, "values": {"unscreened_plasma_energy_of_free_electrons_eV": 1.87, "least_unscreened_plasma_energy_over_polarisations_eV": 1.62, "polarisation_of_plasmon_and_onset": "along c", "lowest_plasmon_eV": 0.6, "interband_onset_eV": 0.99, "width_of_clear_window_above_plasmon_eV": 0.4, "reflectance_percent": {"450 nm": 53, "550 nm": 47, "633 nm": 45, "650 nm": 44}, "permittivity_at_633_nm": {"ε1": 21, "ε2": 11}, "interband_ε2": {"0.5 eV": 0.04, "0.75 eV": 0.58, "1 eV": 2.0, "1.25 eV": 4.0, "1.5 eV": 5.1, "2 eV": 12, "3 eV": 24, "5 eV": 8.8}, "colour_CIELAB": {"L*": 74, "a*": 0, "b*": -6, "C*": 6}, "sunlight_absorbed_by_an_opaque_piece_percent": 58, "daylight_through_a_10_nm_film_percent": 22, "width_of_hyperbolic_range_eV": 0.11, "absorption_of_a_small_sphere_in_water_um2_per_um3": {"400 to 700 nm": 7.0, "700 to 1350 nm": 1.4}, "mean_interband_ε2_from_800_to_2500_nm": 2.4}, "ground_state": {"method": "r²SCAN", "program": "dft", "energy_above_hull_meV_per_atom": 0, "magnetic_order": "none"}, "notes_on_the_results": {"notes": ["The free electrons' plasma energy is 1.87 eV (1.6 across c and 2.3 along c). The plasmon is given for light polarised along c, where the crystal conducts best. With the transitions between bands, the lowest plasmon lies at 0.60 eV, where that polarisation's ε₁ rises through zero and ε₂, with the free electrons' part, is 2.6. With such a loss a zero counts only if its width is under a fifth of its energy, and this one's is 0.11 eV, which depends on the assumed damping. By axis, the lowest plasmons are: none under 8 eV (a zero at 0.38 eV is too damped) across c and 0.60 eV along c.", "Up to 8 eV, the mean ε₂ of the transitions between bands has local peaks of 28 at 2.8 eV and 4.3 at 7.2 eV. For light polarised along c, the ε₂ of the transitions between bands first reaches 1 at 0.99 eV. It stays under 1 from the plasmon up to 0.99 eV, which is a clear window of 0.40 eV.", "At 633 nm, depending on the polarisation, it reflects 47% across c and 40% along c, a contrast of 6 points by the unrounded values.", "Between 0.5 and 5 eV, a small sphere of it in water absorbs with its most prominent peak at 0.55 eV, where its cross-section for each volume is 6.2 μm² per μm³ and ε is −2.8 + 3.2i for the polarisation that absorbs most. By 5 eV that cross-section has risen further, to 68. The sphere's plasmon needs ε₁ near −3.5 and a small ε₂.", "From 0.43 eV to 0.54 eV the crystal is hyperbolic: ε₁ is negative for one polarisation and positive for another, and in both larger in size than ε₂. The loss matters least at 0.46 eV, where ε is 5.5 + 2.6i across c and −9.9 + 5.2i along c. Its lower end is set by the positive ε₁, where ε is 3.1 + 3.4i across c. Its upper end is set by the negative ε₁, where ε is −2.8 + 3.2i along c."]}, "run_times": {"this_property": ["r²SCAN single point with independent-particle optics (3 atoms, 1,024 k-points, 26 empty bands): 2.8 min on 4 vCPUs (AMD EPYC)."]}}